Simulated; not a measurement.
{"formula": "Mg2GeSe4", "space_group": "Pnma", "property": "relaxed structure and ground state", "method": {"name": "LAK", "program": "VASP 6.6.1", "in_general": "The crystal is relaxed with density functional theory in VASP, a plane-wave PAW code, using LAK, a meta-GGA functional, with spin. DFT starts from a learned potential's guess (PET-MAD or PET-OMat) where that lies near the starting structure, and from the starting structure too where the guess goes far. A few collinear magnetic orders are tried wherever a moment survives, and the relaxation keeps the starting symmetry unless such an order lowers it. All this is at 0 K, for perfectly ordered crystals, without zero-point energy, spin–orbit coupling, a Hubbard U or long-range dispersion forces. VASP gives the energies, forces and stresses, and our own optimiser moves the atoms and the cell, with the stress corrected for the finite cutoff."}, "values": {"volume_Å3_per_atom": 24.54, "density_g_per_cm3": 4.22, "formation_energy_eV_per_atom": -0.924, "band_gap_eV": 2.08, "least_direct_gap_eV": 2.22, "magnetic_order": "none"}, "structure": {"cell": {"a": 13.603, "b": 7.904, "c": 6.392}, "sites": [["Mg", "4a", 0, 0, 0], ["Mg", "4c", 0.2307, 0.25, 0.4981], ["Ge", "4c", 0.4121, 0.25, 0.9138], ["Se", "4c", 0.0709, 0.25, 0.7486], ["Se", "4c", 0.4073, 0.25, 0.2822], ["Se", "8d", 0.1674, 0.5156, 0.2466]], "relaxed_in": "LAK", "starting_structure": "a calculated one from the Materials Project", "before_relaxation": {"space_group": "Pnma", "cell": {"a": 13.5, "b": 7.854, "c": 6.338}, "sites": [["Mg", "4a", 0, 0, 0], ["Mg", "4c", 0.2308, 0.25, 0.4973], ["Ge", "4c", 0.4114, 0.25, 0.9104], ["Se", "4c", 0.0708, 0.25, 0.7481], ["Se", "4c", 0.4071, 0.25, 0.2784], ["Se", "8d", 0.1681, 0.5156, 0.245]]}}, "notes_on_the_results": {"notes": ["Relaxed Mg₂GeSe₄: space group Pnma, 28 atoms in the primitive cell, 24.54 Å³ per atom, 4.22 g/cm³", "Neighbours: Mg1 has 6 Se (2 at 2.72, 2 at 2.73 and 2 at 2.77 Å) [MgSe₆ octahedron, angles 83 to 97°]. Mg2 has 6 Se at 2.70 to 2.81 Å [MgSe₆ octahedron, angles 82 to 98°]. Ge has 4 Se (1 at 2.36 and 3 at 2.40 Å) [GeSe₄ tetrahedron, angles 101 to 117°]. Se1 has 1 Ge at 2.40 Å and 3 Mg (1 at 2.70 and 2 at 2.72 Å). Se2 has 1 Ge at 2.36 Å and 3 Mg (2 at 2.73 and 1 at 2.77 Å). Se3 has 1 Ge at 2.40 Å and 3 Mg (1 at 2.77, 1 at 2.78 and 1 at 2.81 Å). The shortest Mg–Ge distance is 3.51 Å and Mg–Mg 3.95 Å.", "Formation energy: −0.924 eV per atom, from hcp Mg (space group P6_3/mmc), Ge (space group Fd-3m) and trigonal Se (space group P3_121).", "Magnetism: no moments survive from a start with parallel spins.", "Band gap (LAK): 2.08 eV, indirect, from Γ to a point near k = (0, 0, 0.33). The least direct gap is 2.22 eV, at a point near k = (0, 0, 0.31). Here k is in the reciprocal axes of the conventional cell."]}, "run_times": {"this_calculation": ["The learned potential PET-MAD, first guess at the structure, which DFT may not use (28 atoms): 11 s on 4 vCPUs (Intel Xeon).", "VASP, LAK single point (28 atoms, 8 k-points, spin-polarised, light settings): 8.7 min on 4 vCPUs (AMD EPYC).", "VASP, LAK single point (28 atoms, 36 k-points): 5.2 min on 16 vCPUs (AMD EPYC).", "The learned potential PET-OMat, finite-difference Hessian to precondition DFT's relaxation (28 atoms): 13 s on 4 vCPUs (Intel Xeon).", "VASP, LAK relaxation (28 atoms, 8 k-points, 5 steps): 11 min on 16 vCPUs (AMD EPYC).", "VASP, LAK single point with band energies (28 atoms, 18 k-points, bands at 67 k-points): 15 min on 16 vCPUs (Intel Xeon).", "Together these used 8.9 vCPU-hours."]}}